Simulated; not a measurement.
{"property": "hyperfine couplings of a paramagnetic defect, as ESR and ENDOR would see them", "host": "monoclinic ZrO₂", "formula": "ZrO2", "defect": "Ba on a site of Zr", "symbol": "Ba_Zr", "charge": -1, "spin_S": "1/2", "method": "Every coupling is calculated by DFT, and not measured, in the plane-wave PAW program VASP 6.6.1 (a patched build), with the tensors as in Szász, Hornos, Marsman and Gali (Phys. Rev. B 88, 075202). Each is under its method's name: the screened hybrid HSE06; DD-PBE0, an unscreened hybrid with a share of 1/ε∞ = 0.206 of exact exchange (with ε∞ from r²SCAN in our DFT code); the meta-GGA r²SCAN; or the GGA PBEsol. With less exact exchange a trapped carrier tends to spread further. The cell has 144 sites, on r²SCAN's lattice from our DFT code, with the Γ point alone, a cutoff of 400 eV and the PAW files Ba_sv, O and Zr_sv_GW. The starting structure and the spin came from an earlier search over sites, shapes and spins, in r²SCAN and HSE06 in our DFT code. HSE06 relaxed it at that spin, aiming at forces under 0.05 eV/Å. Each method was then made self-consistent at that one structure and spin, from HSE06's orbitals. The contact term includes VASP's perturbative term for the core's polarisation at O, which VASP finds with a GGA's potential in every method. It leaves out the frozen core's polarisation at Ba and Zr. The calculation is scalar-relativistic, with no spin–orbit coupling, and so has no g shift and no orbital term. It has no vibrations either. Nuclear spins, moments and abundances are from EasySpin's table, after Stone (IAEA INDC(NDS)-0658 and 0650).", "lab_check": "For nuclei other than transition-metal guests' own, the method passed its check against 73 measured couplings of 45 centres: HSE06's median error in a coupling's size was 7%, with 65 within 30%. DD-PBE0's was 7%, r²SCAN's 10% and PBEsol's 19%. HSE06's median error in 16 measured quadrupole couplings' sizes was 8%, and 58 of 71 centres had the point group of their source's model. Signs weren't checked, and many of the measured values were read from abstracts or from others' tables. Another 8 measured centres have no finished calculation.", "known_error": "In tests in HSE06 on a few centres, the largest coupling of the atom with the most spin changed by up to 7% in a cell twice as large (5 centres, in SiC, AlN, Si₃N₄ and HfO₂), by up to 3% with a higher cutoff and finer grids (9 centres), and by under 1% when relaxed further (10). In the first two of those tests, weaker couplings changed by up to 11% and 6%. All of those were at the Γ point. For five more centres in smaller cells of InGaZnO₄, In₂O₃ and ZnO, three of them at a mean-value point, the higher cutoff and finer grids changed none by over 4%. In narrower gaps the spin reaches further, and the errors are larger: for Se⁺ in Si, in PBEsol, 512 sites on a mesh changed the nearest Si's coupling by about 20%, and a weaker one by over a factor of two. Each PAW file was tested on a few small radicals or free ions, against all-electron X2C in PySCF in the same functional, with the coupling's operator by our own code. Each isotope below has VASP's error in a for the worst test with s-like spin, and for the worst with pure p or d spin, whose a comes from polarisation alone, where there was such a test. Those errors are percentages of the all-electron HSE06 value, and a positive one lies on the side away from zero. With p or d spin, much of r²SCAN's and PBEsol's difference from HSE06 in a is this error in the core's treatment, so b and the atoms' spins compare the functionals more fairly. The field gradients weren't tested in that way. Quadrupole couplings of B, Zn, Ga, Ge and In may be somewhat off. Searching 61 defects again, with three times the random moves, found a lower state at 7 of their 183 stable charges (4%).", "definitions": "Couplings are for H = S·A·I, with the state's whole spin S, and include the sign of the isotope's magnetic moment. The isotropic part a is the contact term. The axial part b is half of the dipolar principal value of largest size, so an axial tensor has a + 2b along its axis and a − b across it. At g = 2, 28.0 MHz splits a line by 1 mT. Vzz is the electric field gradient's principal value of largest size, and η is |Vxx − Vyy|/|Vzz|. In the methods other than HSE06, b and Vzz are from the principal values whose axes lie nearest to HSE06's. An atom's spin is the net spin, in electrons, of all the space that is nearer to it than to any other atom, so a vacancy's is shared among its neighbours. The parts by angular momentum are those within its PAW sphere, which misses much of a diffuse orbital and can take in some of a neighbour's. Places are in Å from the defect's middle. They and the axes are in the Cartesian frame of the primitive cell below. A small v is a vacancy.", "notes": ["In the search this charge was never the lowest, at any Fermi level in the gap, so it would be seen only out of equilibrium, as after light or irradiation.", "A small a of Zr is rough, and wasn't used in finding the point group. The couplings were calculated with VASP's fine grid doubled. "], "structure_in_HSE06": {"in_words": "One Ba lies 0.38 Å from a 7-fold site of Zr, with 8 O at 2.39 to 3.28 Å.", "atoms_as_element_x_y_z_spin": ["Ba 0.00 0.00 0.00 0.02", "O -0.95 -2.09 0.66 0.00", "O 1.16 1.47 1.54 0.00", "O -2.20 0.93 -0.57 0.44", "O -0.60 -0.93 -2.30 0.00", "O 1.54 1.50 -1.39 0.00", "O 1.48 -1.38 1.69 0.00", "O 1.92 -1.43 -1.20 0.00", "O -4.02 1.20 -1.48 0.52"]}, "spin_on_all_atoms_by_element": {"HSE06": {"Ba": 0.02, "O": 1.01, "Zr": -0.03}, "DD-PBE0": {"Ba": 0.02, "O": 1.0, "Zr": -0.03}, "r²SCAN": {"Ba": 0.02, "O": 1.0, "Zr": -0.03}, "PBEsol": {"Ba": 0.03, "O": 0.99, "Zr": -0.01}}, "isotopes": {"¹³⁷Ba": {"I": "3/2", "γ/2π_MHz/T": 4.763, "Q_barn": 0.245, "natural_abundance_percent": 11.232, "tests_on_radicals": {"with s-like spin": {"all_electron_a_in_HSE06_MHz": 1901, "VASP's_error_percent": {"HSE06": 4, "r²SCAN": -5, "PBEsol": 5}}, "VASP's_error_in_b_in_HSE06_percent": 4}}, "¹⁷O": {"I": "5/2", "γ/2π_MHz/T": -5.774, "Q_barn": -0.0256, "natural_abundance_percent": 0.038, "tests_on_radicals": {"with s-like spin": {"all_electron_a_in_HSE06_MHz": -275, "VASP's_error_percent": {"HSE06": 3, "r²SCAN": 15, "PBEsol": 6}}, "with pure p spin": {"all_electron_a_in_HSE06_MHz": -58.8, "VASP's_error_percent": {"HSE06": 5, "r²SCAN": 69, "PBEsol": 19}}, "VASP's_error_in_b_in_HSE06_percent": 2}}, "⁹¹Zr": {"I": "5/2", "γ/2π_MHz/T": -3.975, "Q_barn": -0.176, "natural_abundance_percent": 11.22, "tests_on_radicals": {"with pure d spin": {"all_electron_a_in_HSE06_MHz": 241, "VASP's_error_percent": {"HSE06": 16, "r²SCAN": 58}}, "with s-like spin": {"all_electron_a_in_HSE06_MHz": -255, "VASP's_error_percent": {"HSE06": -12, "r²SCAN": -9, "PBEsol": -10}}, "VASP's_error_in_b_in_HSE06_percent": 0}}}, "about_the_shells": "No symmetry was imposed on the runs. The approximate point group has those of the crystal's operations that keep the nearby atoms within 0.07 Å (0.2 Å in a flexible network, if its bonds match), and the main spins and their couplings within 15%, in HSE06 or on a mesh if one was run. Spins and tensors are averaged over it, since the supercell and its k-point often have less symmetry than the defect. Where they split like nuclei by more than that, the group found is too low. A shell is the nuclei of one element that lie about as far from the defect's middle and whose principal values match within about 5% of the largest, by symmetry or by chance. Its values are their mean, and its place, neighbours and axis are those of one of them. Only the defect's own atoms, those with the most spin and the most strongly coupled are given, and none that lies nearly as close to the defect's image in the next cell. The values are for one frozen structure, whose spin can be gathered on fewer atoms than ESR finds. A real centre that hops or tunnels between like distortions shows their average, and one on another of the host's sites may differ.", "approximate_point_group": "C1", "shells": [{"nucleus": "¹³⁷Ba", "count": 1, "role": "the defect's own", "place_Å": "0.00 0.00 0.00", "from_the_nearest_atom_with_the_most_spin_Å": 4.45, "neighbours": "8 O at 2.39 to 3.28 Å", "spin_on_each_atom": {"HSE06": 0.022, "DD-PBE0": 0.023, "r²SCAN": 0.024, "PBEsol": 0.027}, "spin_in_its_sphere_in_HSE06": {"s": 0.002, "p": 0.015, "d": 0.008}, "isotropic_a_MHz": {"HSE06": 88.0, "DD-PBE0": 87.9, "r²SCAN": 95.2, "PBEsol": 79.9}, "axial_b_MHz": {"HSE06": 27.7, "DD-PBE0": 28.3, "r²SCAN": 29.9, "PBEsol": 32.8}, "principal_values_in_HSE06_MHz": [143, 60.5, 60.0], "axis_of_b_in_HSE06": "0.88 -0.42 0.24", "quadrupole_coupling_eQVzz/h_MHz": {"HSE06": -114, "DD-PBE0": -114, "r²SCAN": -116, "PBEsol": -112}, "η_in_HSE06": 0.7}, {"nucleus": "¹⁷O", "count": 1, "role": "the one with the most spin in HSE06", "place_Å": "-4.02 1.20 -1.48", "neighbours": "1 O at 2.05 Å and 4 Zr at 2.14 to 2.74 Å", "spin_on_each_atom": {"HSE06": 0.518, "DD-PBE0": 0.512, "r²SCAN": 0.499, "PBEsol": 0.467}, "spin_in_its_sphere_in_HSE06": {"s": 0.014, "p": 0.447}, "isotropic_a_MHz": {"HSE06": -84.9, "DD-PBE0": -80.1, "r²SCAN": -109, "PBEsol": -62.9}, "core's_part_of_a_in_HSE06_MHz": 73.1, "axial_b_MHz": {"HSE06": -84.5, "DD-PBE0": -83.5, "r²SCAN": -81.5, "PBEsol": -73.8}, "principal_values_in_HSE06_MHz": [-254, -1.16, 0.39], "axis_of_b_in_HSE06": "0.87 0.06 0.49", "quadrupole_coupling_eQVzz/h_MHz": {"HSE06": -7.52, "DD-PBE0": -7.4, "r²SCAN": -7.06, "PBEsol": -6.29}, "η_in_HSE06": 0.09}, {"nucleus": "¹⁷O", "count": 1, "place_Å": "-2.20 0.93 -0.57", "from_the_nearest_atom_with_the_most_spin_Å": 2.05, "neighbours": "2 Zr at 2.01 to 2.08 Å, 1 O at 2.05 Å and 1 Ba at 2.46 Å", "spin_on_each_atom": {"HSE06": 0.443, "DD-PBE0": 0.44, "r²SCAN": 0.431, "PBEsol": 0.408}, "spin_in_its_sphere_in_HSE06": {"s": 0.011, "p": 0.389}, "isotropic_a_MHz": {"HSE06": -65.3, "DD-PBE0": -60.9, "r²SCAN": -84.6, "PBEsol": -45.5}, "core's_part_of_a_in_HSE06_MHz": 64.2, "axial_b_MHz": {"HSE06": -74.4, "DD-PBE0": -73.7, "r²SCAN": -72.3, "PBEsol": -65.9}, "principal_values_in_HSE06_MHz": [-214, 9.89, 8.17], "axis_of_b_in_HSE06": "0.91 -0.19 0.38", "quadrupole_coupling_eQVzz/h_MHz": {"HSE06": -6.73, "DD-PBE0": -6.65, "r²SCAN": -6.32, "PBEsol": -5.85}, "η_in_HSE06": 0.31}, {"nucleus": "⁹¹Zr", "count": 1, "place_Å": "-2.26 0.14 -2.50", "from_the_nearest_atom_with_the_most_spin_Å": 2.29, "neighbours": "7 O at 1.99 to 2.36 Å", "spin_on_each_atom": {"HSE06": -0.014, "DD-PBE0": -0.013, "r²SCAN": -0.013, "PBEsol": -0.01}, "spin_in_its_sphere_in_HSE06": {"s": -0.003, "p": -0.001, "d": -0.01}, "isotropic_a_MHz": {"HSE06": 12.9, "DD-PBE0": 12.1, "r²SCAN": 11.4, "PBEsol": 9.57}, "axial_b_MHz": {"HSE06": -0.46, "DD-PBE0": -0.41, "r²SCAN": -0.4, "PBEsol": -0.22}, "principal_values_in_HSE06_MHz": [13.7, 12.9, 11.9], "quadrupole_coupling_eQVzz/h_MHz": {"HSE06": -45.2, "DD-PBE0": -45.1, "r²SCAN": -44.4, "PBEsol": -44.6}, "η_in_HSE06": 0.12}, {"nucleus": "¹⁷O", "count": 1, "place_Å": "-6.18 1.68 -3.03", "from_the_nearest_atom_with_the_most_spin_Å": 2.7, "neighbours": "3 Zr at 2.06 to 2.14 Å", "spin_on_each_atom": {"HSE06": 0.02, "DD-PBE0": 0.021, "r²SCAN": 0.025, "PBEsol": 0.032}, "spin_in_its_sphere_in_HSE06": {"s": 0.001, "p": 0.017}, "isotropic_a_MHz": {"HSE06": -4.95, "DD-PBE0": -4.78, "r²SCAN": -6.48, "PBEsol": -3.88}, "core's_part_of_a_in_HSE06_MHz": 2.85, "axial_b_MHz": {"HSE06": -3.61, "DD-PBE0": -3.76, "r²SCAN": -4.43, "PBEsol": -5.05}, "principal_values_in_HSE06_MHz": [-12.2, -1.4, -1.27], "axis_of_b_in_HSE06": "0.70 -0.46 0.55", "quadrupole_coupling_eQVzz/h_MHz": {"HSE06": -0.62, "DD-PBE0": -0.58, "r²SCAN": -0.47, "PBEsol": -0.43}, "η_in_HSE06": 0.47}, {"nucleus": "⁹¹Zr", "count": 1, "place_Å": "-2.70 2.57 0.49", "from_the_nearest_atom_with_the_most_spin_Å": 2.74, "neighbours": "7 O at 2.01 to 2.74 Å", "spin_on_each_atom": {"HSE06": -0.012, "DD-PBE0": -0.011, "r²SCAN": -0.011, "PBEsol": -0.007}, "spin_in_its_sphere_in_HSE06": {"s": -0.002, "p": -0.001, "d": -0.009}, "isotropic_a_MHz": {"HSE06": 9.98, "DD-PBE0": 9.21, "r²SCAN": 9.09, "PBEsol": 7.67}, "axial_b_MHz": {"HSE06": 0.31, "DD-PBE0": 0.29, "r²SCAN": 0.27, "PBEsol": 0.21}, "principal_values_in_HSE06_MHz": [10.6, 9.93, 9.41], "quadrupole_coupling_eQVzz/h_MHz": {"HSE06": 30.4, "DD-PBE0": 30.4, "r²SCAN": 30.7, "PBEsol": 29.8}, "η_in_HSE06": 0.78}, {"nucleus": "⁹¹Zr", "count": 1, "place_Å": "-4.86 -0.27 -0.09", "from_the_nearest_atom_with_the_most_spin_Å": 2.19, "neighbours": "7 O at 2.05 to 2.23 Å", "spin_on_each_atom": {"HSE06": -0.007, "DD-PBE0": -0.007, "r²SCAN": -0.007, "PBEsol": -0.005}, "spin_in_its_sphere_in_HSE06": {"s": -0.001, "p": -0.001, "d": -0.005}, "isotropic_a_MHz": {"HSE06": 5.88, "DD-PBE0": 5.37, "r²SCAN": 5.49, "PBEsol": 5.21}, "axial_b_MHz": {"HSE06": 0.31, "DD-PBE0": 0.28, "r²SCAN": 0.33, "PBEsol": 0.23}, "principal_values_in_HSE06_MHz": [6.49, 5.68, 5.47], "axis_of_b_in_HSE06": "0.43 0.75 -0.50", "quadrupole_coupling_eQVzz/h_MHz": {"HSE06": 21.5, "DD-PBE0": 21.5, "r²SCAN": 21.9, "PBEsol": 21.8}, "η_in_HSE06": 0.78}, {"nucleus": "⁹¹Zr", "count": 1, "place_Å": "-4.50 2.85 -2.76", "from_the_nearest_atom_with_the_most_spin_Å": 2.14, "neighbours": "7 O at 2.02 to 2.35 Å", "spin_on_each_atom": {"HSE06": 0.003, "DD-PBE0": 0.003, "r²SCAN": 0.003, "PBEsol": 0.005}, "spin_in_its_sphere_in_HSE06": {"p": 0.001, "d": 0.001}, "isotropic_a_MHz": {"HSE06": 0.4, "DD-PBE0": 0.46, "r²SCAN": 1.51, "PBEsol": 1.97}, "axial_b_MHz": {"HSE06": -2.22, "DD-PBE0": -2.24, "r²SCAN": -2.25, "PBEsol": -2.31}, "principal_values_in_HSE06_MHz": [-4.05, 2.64, 2.59], "axis_of_b_in_HSE06": "0.13 0.79 -0.60", "quadrupole_coupling_eQVzz/h_MHz": {"HSE06": -25.9, "DD-PBE0": -25.9, "r²SCAN": -25.8, "PBEsol": -26.0}, "η_in_HSE06": 0.18}], "agreement_between_methods": {"about": "Each is against HSE06. The overlap is 1 − Σ|s − s′|/Σ(|s| + |s′|) over all atoms, and is 1 where their spins are the same. The counts and the mean are over the shells above that have a principal value of 5 MHz or more in HSE06, and the mean is of the changes' sizes, in the principal value whose axis lies nearest to that of HSE06's largest. DD-PBE0 has nearly HSE06's share of exact exchange in this host, so their agreement is little test.", "DD-PBE0": {"overlap_of_the_atoms'_spins": 0.99, "shells_with_the_same_sign_of_a": "7 of 7", "same_strongest_shell": true, "mean_change_in_the_largest_principal_value_percent": 4}, "r²SCAN": {"overlap_of_the_atoms'_spins": 0.97, "shells_with_the_same_sign_of_a": "7 of 7", "same_strongest_shell": true, "mean_change_in_the_largest_principal_value_percent": 11}, "PBEsol": {"overlap_of_the_atoms'_spins": 0.92, "shells_with_the_same_sign_of_a": "7 of 7", "same_strongest_shell": true, "mean_change_in_the_largest_principal_value_percent": 16}}, "host_crystal": {"space_group": "P2_1/c", "primitive_cell_Å": ["5.1534 0.0000 -0.0098", "0.0000 5.2249 0.0000", "-0.8617 0.0000 5.2606"], "supercell_matrix": [[-1, -2, -1], [1, -2, 1], [-2, 1, 1]], "nearest_image_Å": 12.5}, "run_times": ["a rough start in PBEsol or PBEsol+U, an HSE06 relaxation, and the couplings in HSE06 and then in the three other methods, in VASP (144 atoms): 13,351 s on 16 vCPUs (Intel Xeon)."]}